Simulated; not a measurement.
{"formula": "MgGaAlF6", "space_group": "P312", "property": "effective masses", "method": {"name": "r²SCAN without spin–orbit coupling or phonons, as the bare bands' conductivity masses, averaged over each edge's carriers at 300 K", "program": "The DFT code and BoltzTraP2 26.3.1", "known_error": "In our tests against HSE06 with spin–orbit coupling, r²SCAN's mean masses were 8% off for the electrons of 12 semiconductors and 13% off for the holes of nine, which were mostly too light."}, "notes": ["A carrier's mass is the harmonic mean over directions.", "The distance to the next band is the least at one k-point, among the states within 0.1 eV of the edge.", "Coordinates of k are in the reciprocal axes of the conventional cell.", "The remaining notes are on the crystal's structure and ground state.", "The gap of a halide in r²SCAN is typically 25 to 35% too narrow, by our tests."], "values": {"electron_mass_mₑ": 1.1, "electron_masses_by_direction_mₑ": {"in the ab plane": 1.0, "along c": 1.4}, "electron_density_of_states_mass_mₑ": 2.3, "effective_density_of_conduction_states_at_300_K_per_cm3": 9e+19, "conduction_bottom_at": "M", "distance_to_the_next_conduction_band_eV": 0.98, "hole_mass_mₑ": 1.7, "hole_masses_by_direction_mₑ": {"in the ab plane": 2.3, "along c": 1.2}, "hole_density_of_states_mass_mₑ": 2.8, "effective_density_of_valence_states_at_300_K_per_cm3": 1.1e+20, "valence_top_at": "near k = (0.33, 0.33, 0.19)", "distance_to_the_next_valence_band_eV": 2.59}, "structure": {"cell": {"a": 5.104, "c": 5.622}, "sites": [["Mg", "1a", 0, 0, 0], ["Ga", "1d", "1/3", "2/3", 0.5], ["Al", "1e", "2/3", "1/3", 0], ["F", "6l", 0.3584, 0.0553, 0.8185]], "relaxed_in": "r²SCAN", "starting_structure": "a calculated one from the Alexandria database"}, "ground_state": {"method": "r²SCAN", "program": "dft", "energy_above_hull_meV_per_atom": 123, "magnetic_order": "none"}, "run_times": {"this_property": ["r²SCAN single point with band energies, 3 runs (9 atoms, 81 k-points): from 5 s (bands at 1 k-point) to 14 s (bands at 116 k-points) on 4 vCPUs (AMD EPYC), summing to 29 s.", "r²SCAN single point with band energies, 3 runs (9 atoms, 81 k-points): from 7 s (bands at 245 k-points) to 12 s (bands at 320 k-points) on 16 vCPUs (AMD EPYC), summing to 29 s.", "BoltzTraP2, band interpolation and Boltzmann transport (9 atoms, 3 bands, 386 irreducible k-points): 7 s on 4 vCPUs (AMD EPYC).", "Together these used 10 vCPU-minutes."]}}